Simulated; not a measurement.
{"material": "amorphous Pr₀.₇Zr₀.₃O₁N₀.₄₃ on GaN", "family": "amorphous insulators on GaN and silicon carbide", "design": {"channel": "GaN", "host": "Pr", "guest": "Zr", "share": 0.3, "nitrogen": 0.3}, "what": "one cell of amorphous Pr₀.₇Zr₀.₃O₁N₀.₄₃", "formula": "Pr28Zr12N18O39", "method": "Quenched from the melt with the learned potential PET-MAD, which also gave the vibrations, and relaxed with its cell in r²SCAN (our DFT code). The gap with vibrations is from one snapshot, so its difference from the gap at rest is noisy. A gap is at Γ. It passes over one filled level for every 20 anions, and up to as many empty ones that are spread over fewer than ten atoms. The optical permittivity is from r²SCAN in VASP.", "check_against_measurements": {"summary": "Barriers for holes were compared with 18 photoemission values from three groups, mostly of simple oxides on GaN. A change of insulator within one group's values was 0.63 eV off, against 1.03 eV for predicting no change, but among the metal oxides alone it was hardly better than predicting no change. Barriers for electrons failed the same check (1.6 eV off, no better than no change), and oxynitrides, the interface's own dipole and the other properties are unchecked.", "properties": {"barrier for holes": {"bar": "missed, with an error in a change of 0.63 eV, where 0.5 was allowed and predicting no change gives 1.03", "least_change_taken_as_resolved": "0.65 eV"}}, "failed": {"barrier for electrons": "an error in a change of 1.63 eV, against a bar of 0.50 and 1.60 for predicting no change"}}, "known_limit": "Against 12 measured cases on GaN and SiC, ten of this method's conduction edges were within about 0.8 eV, as often high as low. MgO's was about 3 eV too low, and that of an oxide of Al and Ti 1.5 eV too high. So a change in the barrier for electrons between insulators was no better than predicting none. Where our DFT code holds a lanthanide's 4f shell in the core, it uses pslibrary's PAW files with an added f projector. That projector was set by agreement with VASP, so a repeat in VASP isn't wholly independent.", "caveats": ["The learned potential treated Pr as La. DFT has Pr with its 4f shell in the core, so the edges leave out any 4f levels.", "By our own rule, a cell is partly crystallised if its cations' strongest Bragg peak is over half a perfect crystal's. Glassy ones have 0.15 to 0.4 of it, and some lie between.", "The hybrid's gaps of these glasses can miss those of real films by about 2 eV either way. Silica's is 9.9 eV against a measured 8.9 (Afanas'ev and Stesmans, 2000), and MgO's barriers on GaN are 2.3 eV for holes and 0.1 for electrons, against a measured 1.2 and 2.8 (Supardan and colleagues, 2019)."], "quench_ps": 13.8, "partly_crystallised": false, "density_g_cm3": 5.981, "optical_permittivity_zz": 5.132, "gap_ev": {"r2scan": 2.393, "hse06": 3.099, "dielectric_dependent_pbe0": 3.437, "dielectric_dependent_pbe0_with_vibrations": 3.227}, "cations": {"Pr": {"anions_around": 5.929, "median_bond_angstrom": 2.447}, "Zr": {"anions_around": 5.667, "median_bond_angstrom": 2.134}}, "largest_force_left_ev_angstrom": 0.134, "structure_from_learned_potential": {"lattice_angstrom": [[11.936, 0.0, 0.0], [0.0, 11.936, 0.0], [0.0, 0.0, 11.936]], "sites_fractional": [["Pr", 0.826, 0.4609, 0.479], ["O", 0.8866, 0.093, 0.6878], ["Pr", 0.0072, 0.2724, 0.311], ["O", 0.2911, 0.8376, 0.006], ["O", 0.6886, 0.3834, 0.8388], ["O", 0.4122, 0.1414, 0.5314], ["Pr", 0.1062, 0.98, 0.3681], ["Pr", 0.5103, 0.8155, 0.701], ["Pr", 0.0772, 0.7902, 0.6195], ["Pr", 0.5902, 0.3058, 0.6762], ["Pr", 0.398, 0.6745, 0.9526], ["Pr", 0.7756, 0.9659, 0.7832], ["Pr", 0.0223, 0.0431, 0.0756], ["O", 0.4722, 0.2428, 0.8413], ["O", 0.6795, 0.8709, 0.6547], ["O", 0.4637, 0.9178, 0.5438], ["Zr", 0.6018, 0.8261, 0.3662], ["O", 0.2737, 0.4497, 0.3408], ["Pr", 0.2591, 0.2517, 0.8277], ["O", 0.9055, 0.0582, 0.2865], ["O", 0.6841, 0.8082, 0.2211], ["N", 0.6834, 0.6762, 0.427], ["O", 0.0161, 0.4357, 0.2108], ["O", 0.849, 0.367, 0.6614], ["Zr", 0.6698, 0.839, 0.0398], ["N", 0.1882, 0.6425, 0.5355], ["Pr", 0.867, 0.8739, 0.2794], ["Zr", 0.7462, 0.1009, 0.0495], ["O", 0.2263, 0.1452, 0.663], ["Pr", 0.8112, 0.7669, 0.557], ["O", 0.7552, 0.6848, 0.0211], ["N", 0.2478, 0.3415, 0.0218], ["O", 0.6548, 0.1396, 0.5903], ["N", 0.6411, 0.2176, 0.1324], ["O", 0.7104, 0.4437, 0.1466], ["Pr", 0.1149, 0.551, 0.3613], ["O", 0.2023, 0.4237, 0.7647], ["O", 0.2338, 0.7948, 0.2632], ["N", 0.0316, 0.6524, 0.0625], ["Zr", 0.5173, 0.1189, 0.2097], ["Pr", 0.3395, 0.4507, 0.1601], ["O", 0.7088, 0.9482, 0.4313], ["Zr", 0.0586, 0.1021, 0.6599], ["N", 0.9391, 0.4693, 0.8827], ["Pr", 0.4908, 0.051, 0.9127], ["N", 0.4997, 0.974, 0.316], ["N", 0.0211, 0.4171, 0.4578], ["Pr", 0.143, 0.5133, 0.9373], ["O", 0.0494, 0.2428, 0.7539], ["N", 0.5612, 0.4545, 0.3449], ["Zr", 0.3226, 0.0149, 0.615], ["N", 0.4546, 0.6668, 0.5772], ["O", 0.4726, 0.7251, 0.3112], ["N", 0.8099, 0.2943, 0.3713], ["O", 0.6933, 0.1273, 0.8939], ["N", 0.963, 0.8527, 0.4595], ["N", 0.3658, 0.9542, 0.778], ["Pr", 0.825, 0.1153, 0.4771], ["N", 0.5677, 0.1977, 0.3609], ["O", 0.0281, 0.1266, 0.4942], ["O", 0.8874, 0.7976, 0.7527], ["N", 0.2009, 0.0927, 0.955], ["Pr", 0.7916, 0.5402, 0.7686], ["N", 0.2131, 0.9182, 0.5282], ["Pr", 0.5805, 0.3503, 0.9894], ["Pr", 0.6074, 0.6049, 0.1968], ["Zr", 0.2627, 0.1829, 0.1047], ["N", 0.1417, 0.1341, 0.2112], ["Pr", 0.3253, 0.7666, 0.4473], ["Zr", 0.1477, 0.7666, 0.1066], ["O", 0.6009, 0.9969, 0.0882], ["Pr", 0.4017, 0.3129, 0.4146], ["O", 0.4535, 0.412, 0.5764], ["Pr", 0.3965, 0.8713, 0.1778], ["O", 0.5186, 0.7559, 0.0784], ["Pr", 0.0391, 0.4292, 0.6519], ["Zr", 0.2138, 0.9442, 0.88], ["O", 0.2636, 0.6176, 0.0773], ["Pr", 0.8722, 0.2664, 0.8337], ["N", 0.8199, 0.9356, 0.0208], ["O", 0.6671, 0.4939, 0.6101], ["O", 0.2639, 0.6429, 0.8232], ["O", 0.394, 0.064, 0.0911], ["O", 0.9082, 0.5938, 0.6163], ["O", 0.8903, 0.1885, 0.0232], ["Zr", 0.5632, 0.5604, 0.4935], ["O", 0.0817, 0.873, 0.9744], ["O", 0.102, 0.956, 0.7458], ["O", 0.6027, 0.8783, 0.8821], ["Pr", 0.923, 0.7665, 0.9422], ["Pr", 0.3138, 0.5482, 0.6548], ["Pr", 0.8928, 0.4989, 0.0834], ["O", 0.4914, 0.5158, 0.0474], ["Zr", 0.669, 0.3237, 0.2799], ["O", 0.3924, 0.2528, 0.2091], ["O", 0.0401, 0.8792, 0.1929], ["Zr", 0.5502, 0.0642, 0.4699]]}, "structure_after_r2scan": {"lattice_angstrom": [[12.311, 0.29, -0.16], [0.29, 11.738, -0.061], [-0.16, -0.061, 11.376]], "sites_fractional": [["Pr", 0.8248, 0.4688, 0.4885], ["O", 0.9149, 0.113, 0.7176], ["Pr", 0.0059, 0.2967, 0.3196], ["O", 0.2804, 0.8174, 0.0065], ["O", 0.6951, 0.3644, 0.8277], ["O", 0.4505, 0.1327, 0.5799], ["Pr", 0.1087, 0.9881, 0.3573], ["Pr", 0.4978, 0.8043, 0.7152], ["Pr", 0.0876, 0.8229, 0.6066], ["Pr", 0.5806, 0.2856, 0.667], ["Pr", 0.3655, 0.6325, 0.9643], ["Pr", 0.7583, 0.9967, 0.7627], ["Pr", 0.0214, 0.0589, 0.0584], ["O", 0.4621, 0.248, 0.8436], ["O", 0.6552, 0.8909, 0.6137], ["O", 0.4382, 0.9161, 0.564], ["Zr", 0.6255, 0.7997, 0.3431], ["O", 0.2589, 0.4352, 0.3719], ["Pr", 0.2638, 0.2769, 0.8425], ["O", 0.8472, 0.0498, 0.2281], ["O", 0.7047, 0.7562, 0.1903], ["N", 0.6929, 0.6542, 0.4298], ["O", 0.0148, 0.4398, 0.1821], ["O", 0.8672, 0.3859, 0.6671], ["Zr", 0.6695, 0.8229, 0.0117], ["N", 0.1911, 0.6649, 0.5343], ["Pr", 0.8791, 0.8493, 0.2418], ["Zr", 0.7509, 0.0824, 0.0743], ["O", 0.2326, 0.1876, 0.6177], ["Pr", 0.8188, 0.7838, 0.55], ["O", 0.7516, 0.673, 0.9472], ["N", 0.2596, 0.3319, 0.0503], ["O", 0.6866, 0.1177, 0.6075], ["N", 0.622, 0.1992, 0.1388], ["O", 0.7089, 0.4275, 0.1321], ["Pr", 0.1166, 0.5713, 0.3684], ["O", 0.2108, 0.4737, 0.8148], ["O", 0.2421, 0.8243, 0.2552], ["N", 0.0001, 0.6869, 0.1013], ["Zr", 0.5205, 0.0993, 0.2402], ["Pr", 0.3622, 0.4274, 0.2064], ["O", 0.7363, 0.913, 0.3948], ["Zr", 0.0612, 0.139, 0.6521], ["N", 0.9311, 0.4786, 0.9024], ["Pr", 0.4982, 0.058, 0.9245], ["N", 0.5071, 0.9493, 0.3408], ["N", 0.0176, 0.4479, 0.469], ["Pr", 0.117, 0.4788, 0.0173], ["O", 0.0693, 0.2767, 0.7595], ["N", 0.5454, 0.4459, 0.3206], ["Zr", 0.3154, 0.0252, 0.6312], ["N", 0.4576, 0.6591, 0.554], ["O", 0.4844, 0.7138, 0.2903], ["N", 0.813, 0.3015, 0.3631], ["O", 0.6795, 0.127, 0.904], ["N", 0.9739, 0.8478, 0.4377], ["N", 0.3694, 0.9655, 0.7966], ["Pr", 0.8113, 0.1112, 0.4374], ["N", 0.6057, 0.167, 0.3835], ["O", 0.0111, 0.1386, 0.4785], ["O", 0.8976, 0.8551, 0.725], ["N", 0.1979, 0.1018, 0.9651], ["Pr", 0.7663, 0.5372, 0.7769], ["N", 0.2188, 0.9358, 0.5173], ["Pr", 0.5921, 0.3304, 0.9842], ["Pr", 0.5951, 0.5844, 0.1721], ["Zr", 0.2603, 0.1738, 0.1261], ["N", 0.125, 0.1474, 0.2182], ["Pr", 0.3405, 0.7868, 0.4402], ["Zr", 0.1403, 0.7774, 0.1103], ["O", 0.6029, 0.9696, 0.1006], ["Pr", 0.3406, 0.2715, 0.466], ["O", 0.4329, 0.3907, 0.5821], ["Pr", 0.4088, 0.8591, 0.1599], ["O", 0.516, 0.736, 0.0346], ["Pr", 0.0359, 0.4716, 0.6833], ["Zr", 0.2233, 0.9512, 0.8864], ["O", 0.2348, 0.6034, 0.1153], ["Pr", 0.8787, 0.2772, 0.8391], ["N", 0.8142, 0.9155, 0.0049], ["O", 0.654, 0.4663, 0.6021], ["O", 0.3727, 0.6797, 0.781], ["O", 0.3959, 0.0539, 0.1039], ["O", 0.8874, 0.6158, 0.6485], ["O", 0.8726, 0.1818, 0.0217], ["Zr", 0.5633, 0.5512, 0.4768], ["O", 0.0818, 0.8738, 0.9516], ["O", 0.1436, 0.9991, 0.7291], ["O", 0.6092, 0.8939, 0.8601], ["Pr", 0.9246, 0.7711, 0.9115], ["Pr", 0.3215, 0.5541, 0.6407], ["Pr", 0.866, 0.5305, 0.0865], ["O", 0.4773, 0.4864, 0.0481], ["Zr", 0.6601, 0.3106, 0.284], ["O", 0.3821, 0.2236, 0.2634], ["O", 0.0455, 0.9072, 0.1828], ["Zr", 0.5659, 0.0218, 0.5075]]}, "run_times": ["r²SCAN and HSE06 on the channel's crystal in our DFT code (4 atoms): 11 s on 16 vCPUs (Intel Xeon).", "melt, quench and vibrations of the glass with PET-MAD, 6 runs (97 atoms): 1,571 to 1,630 s each on 4 vCPUs (AMD EPYC).", "r²SCAN relaxation of the glass in our DFT code, 6 runs (97 atoms): 340 to 2,204 s each on 16 vCPUs (AMD EPYC, Intel Xeon).", "levels of the glass in our DFT code, once with HSE06 and twice with dielectric-dependent PBE0, 6 runs (97 atoms): 282 to 773 s each on 16 vCPUs (AMD EPYC, Intel Xeon).", "melt and quench of the insulator on the channel with PET-MAD, 10 runs (273 atoms): 1,049 to 1,931 s each on 16 vCPUs (AMD EPYC).", "r²SCAN relaxation of the stack in our DFT code, 10 runs (363 atoms): 423 to 1,764 s each on 16 vCPUs (AMD EPYC, Intel Xeon)."]}